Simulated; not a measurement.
{"formula": "TlSn2(PO4)3", "space_group": "R-3c", "property": "electronic permittivity and Born charges", "method": {"name": "HSE06 perturbation theory, with the ions held, on the structure from r²SCAN", "program": "dft", "known_error": "In our tests of HSE06 on 19 crystals without moments, the electronic permittivity was typically 2% from the measured one, and at worst 35% too low."}, "notes": ["The indices and the reflectance, at normal incidence, hold well below the gap and above the vibrations, and the polarisability is by Clausius and Mossotti's relation. A single permittivity is a mean over directions, and the single index and the reflectance follow from the mean electronic permittivity. The principal indices are listed lowest first, and the birefringence is their spread.", "Tensors have x along a and y in the plane of a and b, and a Born tensor is that of the atom at its site's listed position, with a row for each direction of the field. An element's sites are numbered in the structure's order.", "The values leave out spin–orbit coupling.", "The remaining notes are on the crystal's structure and ground state.", "The gap in r²SCAN is typically 20 to 30% too narrow, by our tests."], "caution": "Some of these results are doubtful; see the notes after them.", "values": {"electronic_permittivity": 2.84, "refractive_index": 1.69, "principal_refractive_indices": [1.673, 1.673, 1.712], "birefringence": 0.04, "reflectance_below_the_gap": 0.065, "electronic_polarisability_Å3_per_formula_unit": 22.8, "electronic_permittivity_tensor": [[2.8, 0, 0], [0, 2.8, 0], [0, 0, 2.93]], "born_charges_e": [{"site": "Tl", "mean": 1.75, "tensor": [[1.42, -0.01, 0], [0.01, 1.42, 0], [0, 0, 2.41]]}, {"site": "Sn", "mean": 4.59, "tensor": [[4.4, -0.16, 0], [0.16, 4.4, 0], [0, 0, 4.96]]}, {"site": "P", "mean": 3.87, "tensor": [[4.02, 0, 0], [0, 3.97, -0.28], [0, 0.05, 3.63]]}, {"site": "O1", "mean": -1.94, "tensor": [[-1.31, 0.72, 0.22], [0.76, -2.76, -0.5], [0.27, -0.59, -1.74]]}, {"site": "O2", "mean": -1.82, "tensor": [[-1.5, 0.41, 0.61], [0.49, -1.83, -0.76], [0.67, -0.6, -2.13]]}]}, "structure": {"cell": {"a": 8.493, "c": 24.133}, "sites": [["Tl", "6b", 0, 0, 0], ["Sn", "12c", 0, 0, 0.1532], ["P", "18e", 0.2863, 0, 0.25], ["O", "36f", 0.0257, 0.1972, 0.8999], ["O", "36f", 0.0664, 0.2215, 0.2005]], "relaxed_in": "r²SCAN", "starting_structure": "a calculated one from the Materials Cloud three-dimensional crystals database, as copied in the data set Massive Atomic Diversity"}, "ground_state": {"method": "r²SCAN", "program": "dft", "energy_above_hull_meV_per_atom": 6, "magnetic_order": "none"}, "notes_on_the_results": {"notes": ["The structure's stability wasn't tested in HSE06. In r²SCAN a vibration at Γ is imaginary, at 74i cm⁻¹.", "The remaining notes are on the crystal's structure and ground state.", "The crystal lies 6 meV per atom above another structure of this formula, one built by analogy with a form of RbSn₂P₃O₁₂, in space group R-3."]}, "run_times": {"this_property": ["HSE06 single point (36 atoms, 9 k-points): 15 s on 16 vCPUs (Intel Xeon).", "HSE06 DFPT permittivity and Born charges with their ground state (36 atoms, 9 k-points, further k-points of its own for the field's response): 1.7 min on 32 vCPUs (Intel Xeon).", "Together these used 57 vCPU-minutes."]}}